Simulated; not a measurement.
{"formula": "SrAgIn2", "space_group": "R3m", "property": "relaxed structure and formation energy", "method": {"name": "r²SCAN", "program": "dft", "known_error": "On alloys and other crystals with few anions or none in our tests, it missed measured formation enthalpies by 0.05 eV per atom and volumes by 1.5% on average. Its competing phases and elements may have used any of our builds. Put on one zero, their energies agreed within 0.13 meV per atom in nine of ten, but about one magnetic run in fifty ended in another state."}, "notes": ["A learned potential took the relaxation's first steps, and DFT finished it. No distortion of lower symmetry was looked for, except any that an order of spins or orbitals brings, so the crystal may be unstable against one.", "The hull is built from a list of measured and predicted phases of these elements, in the same method. Most of those were relaxed by a learned potential and then loosely by DFT, which in a few left the potential's cell as it was.", "In our tests the cohesive energies of 22 transition metals missed by 0.4 eV per atom on average, and a compound carries its elements' errors in proportion.", "The states at the Fermi level are averaged over about 0.1 eV.", "A label such as In1 counts that element's sites, in the structure's order.", "The formation energy is relative to fcc Sr (ferromagnetic in r²SCAN, unlike the real metal; the moments lower that metal by about 8 meV per Sr atom), fcc Ag and tetragonal In."], "values": {"formation_energy_eV_per_atom": -0.373, "energy_above_hull_meV_per_atom": 93, "cohesive_energy_eV_per_atom": 2.74, "band_gap_eV": 0.0, "states_at_fermi_level_per_eV_per_atom": 0.35, "unenhanced_sommerfeld_coefficient_mJ_per_K2_per_mol_of_atoms": 0.83, "density_g_per_cm3": 6.14, "volume_Å3_per_atom": 28.76, "magnetic_order": "none", "dimensions_of_bonding": 3, "is_polar": true, "nearest_neighbours_Å": {"Ag–In": 2.77, "Sr–Ag": 3.35}, "neighbours": {"Sr": "4 Ag (1 at 3.35 and 3 at 3.73 Å) and 7 In (3 at 3.49, 3 at 3.50 and 1 at 3.72 Å)", "Ag": "6 In (3 at 2.77 and 3 at 2.99 Å) and 4 Sr (1 at 3.35 and 3 at 3.73 Å)", "In1": "3 Ag at 2.77 Å, 3 In at 3.15 Å and 3 Sr at 3.50 Å", "In2": "3 Ag at 2.99 Å, 3 In at 3.15 Å and 4 Sr (3 at 3.49 and 1 at 3.72 Å)"}, "lowest_mixture_of_other_formulas": [{"formula": "SrIn2", "space_group": "P6_3/mmc", "share_of_atoms": 0.75, "formation_energy_eV_per_atom": -0.621, "structure_is_from": "the Materials Project"}, {"formula": "Ag", "share_of_atoms": 0.25}], "energy_above_that_mixture_meV_per_atom": 93}, "structure": {"cell": {"a": 4.754, "c": 17.628}, "sites": [["Sr", "3a", 0, 0, 0], ["Ag", "3a", 0, 0, 0.19], ["In", "3a", 0, 0, 0.5432], ["In", "3a", 0, 0, 0.7891]], "relaxed_in": "r²SCAN", "before_relaxation": {"source": "a calculated one from the Alexandria database", "space_group": "R3m", "cell": {"a": 4.821, "c": 17.424}, "sites": [["Sr", "3a", 0, 0, 0], ["Ag", "3a", 0, 0, 0.1933], ["In", "3a", 0, 0, 0.5443], ["In", "3a", 0, 0, 0.787]]}}, "notes_on_the_results": {"notes": ["Another structure of this formula, one from OQMD in space group Cmcm, lies 70 meV per atom below the crystal. That structure has a formation energy of −0.443 eV per atom and 26.0 Å³ per atom, and is listed with 8 atoms in its primitive cell. On its own mesh of k-points, that structure's gap is zero in r²SCAN.", "No moments survive from a start with parallel spins."]}, "run_times": {"relaxation_and_ground_state": ["The learned potential PET-MAD, first guess at the structure, which DFT may not use (4 atoms): 6 s on 4 vCPUs (AMD EPYC).", "r²SCAN single point, 3 runs (4 atoms): from 8 s (320 k-points, light settings) to 19 s (320 k-points, spin-polarised, light settings) on 4 vCPUs (Intel Xeon), summing to 41 s.", "r²SCAN relaxation (4 atoms, 320 k-points, 6 steps): 26 s on 4 vCPUs (Intel Xeon).", "r²SCAN relaxation (4 atoms, 1,936 k-points, 6 steps): 22 s on 16 vCPUs (Intel Xeon).", "r²SCAN single point with band energies (4 atoms, 448 k-points, bands at 196 k-points): 37 s on 4 vCPUs (Intel Xeon).", "Together these used 13 vCPU-minutes."]}}